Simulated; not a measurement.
{"film": "amorphous In–Ga–Zn oxide (In:Ga:Zn = 3:2:1)", "defect": "one added H", "method": "Plane-wave PAW DFT in VASP 6.6.1, with the potentials In_d, Ga_d_GW, Zn, O and H, at 450 eV, in a periodic amorphous cell of about 72 metal atoms, made self-consistent at the one k-point (¼, ¼, ¼). Each run begins with a rough one in PBEsol, which in a charged cell gives a BRMIX warning, as it starts from neutral atoms. Every run is a single point at a structure that r²SCAN relaxed in our DFT code, in a cell that a learned potential had quenched. A defect's structure is a minimum from a search about one site. It needn't be the lowest there, nor its charge the stable one. The cell has one defect for about 100 O, and a uniform background cancels any charge. Its O are matched to the perfect film's by the least movement, which also names any vacant site, and a distance from the defect is from the nearest of that site and its H. r²SCAN and LAK are meta-GGAs, and HSE06 is a screened hybrid. A shift is a core electron's binding energy, as XPS sees it, less its element's mean in the perfect cell. An initial-state shift has no hole, and is that of the depth of r²SCAN's 1s level, for the metals too. A shift with the hole comes from the cost in total energy of taking an electron from one atom's O 1s, In 3d, Ga 2p or Zn 2p shell and out of the cell, while the valence electrons relax, without spin, and the atoms and the other core electrons are held. That cost less the 1s level's depth is set against its mean over eight O, or two atoms of that metal, drawn at random from the perfect cell, and the difference is added to the initial-state shift. A defect's cell is aligned with the perfect one on the levels of the half of the atoms that lie furthest from the defect. The atoms described are any hydroxyl's O, the nearest metal to any H on metal and, where electrons are trapped, the nearby metal or pair of metals whose spheres gain most s electrons in r²SCAN. Beside an H, those must also match the metals that hold the electrons in our DFT code. If that leaves no O or no metal, the most changed one is added, which is that within 4 Å whose 1s level the defect moves most, up or down. In, Ga and Zn count as bonded to O within 2.65, 2.35 and 2.5 Å, and to H within 2.45, 2.2 and 2.25, and H to O within 1.3.", "film's_making": "The film is modelled by 8 cubic, periodic and stoichiometric cells of 174 atoms, with no surface and no hydrogen of their own. A learned potential cooled each from a melt, at 10 K/ps from 1,900 to 700 K, at no pressure. r²SCAN relaxed the cells to zero pressure, though a cube keeps a shear stress of about 1 GPa, and aged them: it put a vacancy (neutral, and +2) or a proton at each O, or a hydride beside each metal atom, relaxed, undid that and relaxed again, and kept any form that was over 0.04 eV lower with no O–O or metal–metal bond. A wider search can still find lower ones. A sputtered or ALD film isn't made so, and its structure may differ.", "known_errors": "An initial-state shift can have the wrong sign beside a defect: in our first 450 or so defects, r²SCAN's hole added 0.4 to 1.0 eV at a hydroxyl, and took 0.3 to 1.0 eV from a metal with trapped electrons, 0.2 ± 0.1 from a hydride's metal and 0.1 ± 0.2 from an O beside a vacancy. Beside a charged defect that was alone, with no free carriers, the shifts would be roughly 0.2 eV higher for each positive charge and lower for each negative one, which can be 100% of them, and that isn't added. The few drawn atoms leave the zero of the shifts with a hole unsure by about 0.04 eV, or 8% of a shift of 0.5 eV. In five defects' cells, a cutoff of 600 eV or four k-points moved r²SCAN's shifts by at most 0.01 eV, or 2% of their mean size. Between gases, such shifts were within about 5% of those of PySCF with all electrons, though each metal had only two or three gases. No larger cell was tried, and no second code has repeated a film.", "lab_check": "Against hydroxyls' measured O 1s shifts in eight crystalline hydroxides and oxyhydroxides, r²SCAN's were 14% (0.16 eV) off on average, mostly too small, which passes our bar of 25%. LAK's and HSE06's were 12% off. In amorphous InGaZnO₄, ZnGa₂O₄ and ZnAl₂O₄, seven separations of O 1s from a metal's line, less the same in that metal's own oxide, were 92% (0.23 eV) off in r²SCAN, which misses that bar, though the sources themselves scatter by 0.1 to 0.3 eV. The shifts of metal–metal bonds in GaSe and InSe had the right sign and were 33% too small, but are too few for a test. No shift at a vacancy or a hydride was checked.", "series": "XPS shifts: added H atoms in amorphous In–Ga–Zn oxide (In:Ga:Zn = 3:2:1)", "cell": {"name": "cell 6, site 108", "atoms_with_no_defect": "In36 Ga24 Zn12 O102", "side_Å": 13.09, "film's_density_g/cm³": 6.15}, "charge": "−1", "hydrogen_is": "H on metal", "atoms_within_4_Å_of_the_defect_or_described_below,_by_their_numbers_in_this_cell,_xyz_in_Å": "H 174: 0.00 0.00 0.00; Zn 61: 1.47 -0.84 0.51; In 0: -1.36 -0.43 -1.17; O 153: -0.67 -0.82 2.29; O 114: 2.44 0.58 -0.41; O 138: 0.29 0.86 -2.42; In 17: 1.24 2.18 -1.01; O 169: -2.57 0.91 0.05; O 152: -1.35 -2.42 -0.32; O 149: 1.55 -2.03 -1.43; O 108: 1.26 2.68 1.12; O 171: 2.05 -0.16 2.47; O 165: 1.37 -2.70 1.19; Zn 63: 1.51 -0.64 -2.84; Zn 68: -1.57 -2.43 1.63; Ga 49: -2.05 2.76 0.03; Ga 58: 1.56 1.65 2.65; O 123: -0.58 3.31 -0.94; Ga 51: 0.30 -3.38 -1.00; O 170: -1.45 -1.29 -3.04; In 24: -1.67 0.58 3.42; In 9: 0.80 -1.87 3.35", "about_this_form": ["This form came from a search for H on metal, which usually isn't the lowest at this charge: in r²SCAN a hydroxyl beside a metal–metal bond is often lower."], "atoms": [{"line": "O 1s of atom 138", "is": "the most changed O within 4 Å", "neighbours_(and_how_many_O_each_metal_has)": "Zn at 1.98 Å (4 O), In at 2.09 Å (5 O), In at 2.15 Å (5 O), In at 2.43 Å (5 O)", "from_the_defect_Å": 2.58, "in_the_perfect_film": "Zn at 2.04 Å (4 O), In at 2.18 Å (5 O), In at 2.21 Å (5 O), In at 2.23 Å (5 O)", "moved_from_there_Å": 0.25, "initial-state_shift_in_r²SCAN_eV": 0.02, "of_which_the_change_from_the_perfect_film_eV": -0.56, "shift_with_the_hole_eV": {"r²SCAN": -0.17, "LAK": -0.2, "HSE06": -0.19}}, {"line": "Zn 2p of atom 61", "is": "the nearest metal to an H on metal", "neighbours": "O at 1.95, 1.98, 2.16 and 2.28 Å; H at 1.77 Å; nearest metal In at 3.10 Å", "from_the_defect_Å": 1.77, "in_the_perfect_film": "O at 1.93, 1.97, 2.11, 2.21 and 2.37 Å; nearest metal In at 2.97 Å", "moved_from_there_Å": 0.2, "initial-state_shift_in_r²SCAN_eV": 0.08, "of_which_the_change_from_the_perfect_film_eV": -0.1, "shift_with_the_hole_eV": {"r²SCAN": -0.23, "LAK": -0.24, "HSE06": -0.26}}], "other_atoms_within_4_Å": {"columns": "the atom (and its neighbours), its distance from the defect in Å, its initial-state shift in r²SCAN, and the change in that from the perfect film, in eV", "rows": ["In 0 (5 O and 1 H, was 5 O) 1.85 0.12 -0.20", "O 153 (In2Zn, was In2Zn2) 2.52 -0.55 -0.32", "O 114 (InGaZn) 2.54 -0.80 -0.35", "In 17 (5 O) 2.70 -0.04 -0.22", "O 169 (In2Ga2, was In2Ga) 2.73 0.25 0.19", "O 152 (In2GaZn) 2.79 -0.07 -0.11", "O 149 (Ga2Zn2) 2.93 0.13 0.21", "O 108 (InGa2) 3.17 0.10 0.01", "O 171 (In2GaZn) 3.22 -0.02 0.03", "O 165 (In2Zn2, was In2GaZn2) 3.25 -0.48 0.03", "Zn 63 (4 O) 3.28 -0.03 -0.05", "Zn 68 (4 O) 3.32 -0.15 -0.21", "Ga 49 (4 O) 3.44 0.17 0.22", "Ga 58 (4 O) 3.49 0.00 -0.05", "O 123 (InGa2) 3.49 0.20 0.02", "Ga 51 (5 O, was 6 O) 3.54 -0.01 0.20", "O 170 (In2Ga) 3.61 -0.85 -0.47", "In 24 (5 O) 3.85 0.32 -0.27", "In 9 (6 O) 3.92 -0.16 -0.12"]}, "initial-state_shifts_in_r²SCAN_of_the_cell's_102_O": {"mean_change_from_the_perfect_film_of_the_11_within_4_Å_eV": -0.12, "greatest_eV": {"here": 0.81, "at_the_same_sites_in_the_perfect_film": 0.77}, "number_over_+0.8_eV": {"here": 1, "at_the_same_sites_in_the_perfect_film": 0}}, "rough_addition_to_the_shifts_beside_the_defect_if_it_were_alone,_with_no_background_or_free_carriers,_as_a_point_charge_in_the_film's_calculated_static_permittivity_eV": -0.18, "mean_seconds_for_one_hole_on_16_vCPUs,_with_the_last_two_starting_from_r²SCAN's_orbitals": {"the start in PBEsol": 363, "r²SCAN": 464, "LAK": 578, "HSE06": 3288}, "run_times": ["r²SCAN ground state, with core levels and field gradients, in VASP, 2 runs (174 to 175 atoms): 574 to 1,153 s each on 16 vCPUs (AMD EPYC, Intel Xeon).", "single points with a core hole in r²SCAN, then LAK, then HSE06, in VASP, 2 runs (175 atoms): 4,692 to 4,695 s each on 16 vCPUs (AMD EPYC, Intel Xeon).", "LAK ground state, with core levels and field gradients, in VASP (175 atoms): 1,254 s on 16 vCPUs (AMD EPYC).", "HSE06 ground state, with core levels and field gradients, in VASP (175 atoms): 4,673 s on 16 vCPUs (AMD EPYC)."]}